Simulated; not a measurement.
{"formula": "CaVAsO6", "space_group": "P-31c", "property": "point defect", "of": {"defect": "Ca vacancy"}, "method": {"name": "r²SCAN supercell at one k-point, searched from several starting structures in PBEsol, corrected for its size, and set against HSE06's band edges", "program": "VASP 6.6.1, with our DFT code for the band edges and the permittivity, and pydefect 0.10.1 for the correction"}, "notes": ["Only the nearest neighbours are listed, so longer bonds may be left out.", "The remaining notes are on the crystal's structure and ground state.", "The gap in r²SCAN is typically 20 to 30% too narrow, by our tests."], "caution": "Some of these results are doubtful; see the notes after them.", "structure": {"cell": {"a": 4.913, "c": 10.053}, "sites": [["Ca", "2b", 0, 0, 0], ["V", "2c", "1/3", "2/3", 0.25], ["As", "2d", "2/3", "1/3", 0.25], ["O", "12i", 0.0067, 0.383, 0.6476]], "relaxed_in": "r²SCAN", "starting_structure": "a calculated one from the Alexandria database"}, "values": {"stable_charges": null, "transition_levels": null, "formation_energy_with_fermi_level_at_valence_band_top_eV": null, "formation_energy_with_fermi_level_in_mid_gap_eV": null}, "ground_state": {"method": "r²SCAN", "program": "our DFT code", "energy_above_hull_meV_per_atom": 62, "magnetic_order": "none"}, "notes_on_the_results": {"notes": ["By its imaginary polar vibration the perfect crystal would distort at 0 K, and these numbers are for the undistorted form.", "Charges from +4 to −2 were calculated, in a supercell of 72 atoms whose images lie 9.8 Å apart. There, at one mean-value k-point, away from Γ, VASP relaxed 35 defect structures with PBEsol, and then, with r²SCAN, the best at each charge that the defect held. A relaxation stops, often at its first step in the second functional, once it is predicted to gain under 4 meV more in the first or 8 meV in the second, and that gain is counted. One that runs out of steps may have up to 50 meV left. The size correction (after Kumagai and Oba) uses a static permittivity taken as 24 to 196 by axis. In our DFT code's perturbation theory with r²SCAN a polar vibration is imaginary, at 76i cm⁻¹, so the crystal has no static permittivity of its own, and that vibration is taken as real and very soft.", "The band edges are HSE06's, by our DFT code, 3.1 eV apart. Aligned by the mean electrostatic potential, HSE06's valence-band top lies 0.73 eV below r²SCAN's, and its conduction-band bottom 0.43 eV above r²SCAN's, whose gap is 1.95 eV with the supercell's settings. Unless it is said below, a deep level stays put while those edges move, so its depth changes by that edge's shift.", "The defect's levels aren't settled, since at a charge of +2 a run didn't finish or didn't settle, and at a charge of +4 the whole cell rearranged. Started from the same rearrangement, the perfect supercell gains nothing that matters in PBEsol, so the rearrangement is the defect's own, and reaches too far for this cell.", "The study goes on without counting those runs of the defect, so none of the numbers below is settled. That leaves no calculated state at a charge of +4 and +2, though one there may be stable. It may lie far lower, so any formation energy below may be far too high, and any charge beyond those that were calculated is a guess. As the Fermi level rises through the gap, the defect's charge goes from +3 to −2. (+3/−2) isn't settled: at a charge of +2, a state that holds its electron may be missing. Whatever that state's energy, the charges +3 and +1 cross 1.96 eV above the valence-band top and 1.15 eV below the conduction-band bottom. The charge of +3 may not be stable at all, since the state at a charge of −1 may lie lower. The charge of −2 may not be stable at all, since the state at a charge of +2 may lie lower.", "At a charge of −2, its 6 nearest O (at first 2.38 Å away) move about 0.05 Å outwards. At a charge of +3, with one unpaired electron and 92% of the atoms' spin on two O, one O atom nearby moves 2.4 Å, into the empty site, and then has 1 O at 1.24 Å.", "Formation energy, not settled: 2.78 eV with the Fermi level in mid-gap (−1.89 eV at the valence-band top and 0.14 eV at the conduction-band bottom), under the conditions of growth that favour the defect most, with a chemical potential, counted from the element at 0 K, of −6.99 eV for Ca, in equilibrium with O₂ gas at 1000 K and 1 bar, solid CaV₂O₆ from the Materials Project and solid V₂O₅ from the Materials Project. Under the conditions that favour it least, it costs 0.81 eV more. Where the energy is below zero, the defect would form until it had moved the Fermi level. These energies put the crystal 62 meV per atom above its competing phases of other formulas, so it is taken as level with them, which narrows the chemical potentials' range or fixes them.", "At a charge of +4 and +3 at least one starting structure didn't settle, or rearranged the whole cell, and is left out. At a charge of 0 or above, the vacancy's holes can bond the anions around it in many ways. So further starting structures brought those anions together, or moved one towards the empty site. The most promising new structures, if any, were also relaxed in r²SCAN, and count where it finds them clearly lower. A still lower one isn't ruled out.", "These further numbers aren't settled. A state at a charge of +4 isn't counted, since the whole cell rearranged. A state at a charge of +2 isn't counted, since the atoms hadn't come to rest. If they are counted, then by r²SCAN's own states, at +4, +3, +2, +1, 0 and −2, (+4/+3) lies 1.12 eV above the valence-band top, (+3/−2) lies 1.46 eV below the conduction-band bottom, the metastable (+3/+2) lies 0.38 eV below the conduction-band bottom and the uncounted state at a charge of +2 misses being stable by 1.08 eV. When the steps in r²SCAN ran out, the energy had fallen by 1.66 eV. With a calculated band mass of 2.4 free-electron masses, a hydrogen-like model would bind the hole at a charge of −1 by roughly 0.056 eV."], "on_the_method": {"known_error": "This sort of defect wasn't checked systematically, but donors' levels deeper than 0.1 eV were 0.4 eV from measured ones on average, and anion vacancies' 0.6 eV; formation energies were 0.5 eV off for Schottky and Frenkel pairs, nearly all in halides, and a like calculation of neutral oxygen vacancies was 0.8 eV off."}}, "run_times": {"this_property": ["Our DFT code, r²SCAN single point (18 atoms, 48 k-points): 13 s on 4 vCPUs (Intel Xeon).", "Our DFT code, HSE06 single point with band energies (18 atoms, 48 k-points, bands at 1 k-point): 71 s on 16 vCPUs (Intel Xeon).", "Our DFT code, r²SCAN single point with band energies (18 atoms, 108 k-points, bands at 4 k-points): 23 s on 4 vCPUs (Intel Xeon).", "Our DFT code, r²SCAN DFPT Γ-point phonons, permittivity and Born charges with their ground state (18 atoms, 75 k-points, further k-points of its own for the field's response): 65 s on 16 vCPUs (Intel Xeon).", "pydefect, finite-size charge corrections, 40 runs: 2 to 3 s each on 4 vCPUs (AMD EPYC), summing to 85 s.", "Its runs, timed or not, include those on the perfect crystal, and any on an element, but not those behind its hull of competing phases."]}}